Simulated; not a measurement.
{"formula": "VCoNiAl", "space_group": "F-43m", "property": "orbital make-up of the electronic states", "method": {"name": "r²SCAN, with Löwdin's projections of the states", "program": "our DFT code", "known_error": "In our tests on 61 crystals, our DFT code and VASP agreed within 0.05 eV on a centre and 1 point on a share nine times in ten, but another choice of orbitals often changes a share by 10 to 60% of itself, and typically moves a centre by 0.1 eV, or by 0.3 for an early metal's d and 0.7 for a metal's p."}, "notes": ["Our DFT code projects the states on free atoms' orbitals, made orthogonal by Löwdin's method, and our own script averages over energy, so counts and shares are approximate.", "A shell's centre is the mean energy of the middle 80% of its filled states, over all its element's atoms, and its marks are the means around their 10% and 90% points. Its count includes its share of the bonds, so a formally empty shell has one too.", "Energies are from the Fermi level, and states are counted down to −12 eV, or −17 for V 3d and Al 3p. A shell may have gaps between its marks, so its centre is a mean and needn't be a level. Weight in a distant band can pull a mark far out, and the centre too.", "Densities of states are of both spins, and are converged to about 5%, except beside narrow peaks and in dips. Those at the Fermi level are averaged over about 0.1 eV, so beside a steep edge they take in its tail.", "The rest of the states lies in shells that aren't named, such as most elements' outer s, or in no orbital, as between the atoms. Most metals' empty p shells aren't projected on, so their neighbours' counts and shares take in part of that weight.", "The remaining notes are on the crystal's structure and ground state.", "r²SCAN puts the magnetic metals Cr, Fe and Co too low in energy beside many of their compounds, so one that has been made can seem unstable, most of all where that element is among its competing phases.", "r²SCAN can give a metal moments that are too large, or that the real one lacks, and can choose the wrong order."], "values": {"filled_shells": {"V 3d": {"electrons_per_atom": 4.0, "centre_eV": -2.25, "lower_mark_eV": -4.9, "upper_mark_eV": -0.3}, "Co 3d": {"electrons_per_atom": 7.9, "centre_eV": -2.64, "lower_mark_eV": -4.4, "upper_mark_eV": -1.4}, "Ni 3d": {"electrons_per_atom": 8.8, "centre_eV": -3.07, "lower_mark_eV": -4.5, "upper_mark_eV": -1.8}, "Al 3p": {"electrons_per_atom": 2.7, "centre_eV": -3.88, "lower_mark_eV": -6.6, "upper_mark_eV": -1.4}}, "states_at_the_fermi_level_per_eV_per_atom": 0.81, "mean_states_per_eV_per_atom_in_ranges_from_the_fermi_level": {"−1.5 to 0 eV": 0.6, "−0.3 to 0 eV": 0.56, "0 to 0.3 eV": 0.89, "0 to 1.5 eV": 0.83}, "shares_at_the_fermi_level_percent": {"V 3d": 76, "Co 3d": 11, "Ni 3d": 7, "Al 3p": 3, "the rest": 4}, "states_at_the_fermi_level_per_eV_per_atom_of_its_element": {"V 3d": 2.45, "Co 3d": 0.34, "Ni 3d": 0.23, "Al 3p": 0.1}}, "structure": {"cell": {"a": 5.765}, "sites": [["V", "4a", 0, 0, 0], ["Co", "4c", 0.25, 0.25, 0.25], ["Ni", "4d", 0.75, 0.75, 0.75], ["Al", "4b", 0.5, 0.5, 0.5]], "relaxed_in": "r²SCAN", "starting_structure": "a calculated one from the Alexandria database"}, "ground_state": {"method": "r²SCAN", "program": "our DFT code", "energy_above_hull_meV_per_atom": 33, "magnetic_order": "ferromagnetic"}, "notes_on_the_results": {"notes": ["Within 1.5 eV of the Fermi level the density of states, per eV and atom and averaged over about 0.1 eV, is highest (1.93) at the lower end of that range. Within 1.5 eV of the Fermi level it is lowest (0.21) at −0.45 eV."]}, "run_times": {"this_property": ["Our DFT code, r²SCAN single point with density of states (4 atoms, 11×11×11 k-mesh, 20×20×20 k-mesh for the density of states, spin-polarised): 40 s on 4 vCPUs (AMD EPYC)."]}}